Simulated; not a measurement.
{"formula": "SrLaS2F", "space_group": "P4/nmm", "property": "lattice thermal conductivity", "of": {"temperature_K": 600}, "method": {"name": "the phonons' Boltzmann equation by relaxation times, with three-phonon and isotope scattering, and wave-like tunnelling between branches, on forces from r²SCAN", "program": "The DFT code and phono3py 4.13, with our own scripts for the force constants", "known_error": "In our tests near 300 K, some in PBEsol, crystals that were too anharmonic for this method or had imaginary modes came out at 0.3 to 4 times the measured value."}, "notes": ["The crystal is taken as perfectly ordered, and any mixing of its elements on one kind of site, as in a solid solution, would usually lower the conductivity, and greatly if their masses differ widely.", "An element's sites are numbered in the order in which the structure lists them."], "caution": "Some of these results are doubtful; see the notes after them.", "values": {"conductivity_W_per_m_K": null}, "structure": {"origin_choice": 2, "cell": {"a": 4.125, "c": 14.277}, "sites": [["Sr", "2c", 0.25, 0.25, 0.0972], ["La", "2c", 0.25, 0.25, 0.6278], ["S", "2c", 0.25, 0.25, 0.4072], ["S", "2c", 0.25, 0.25, 0.8104], ["F", "2a", 0.75, 0.25, 0]], "relaxed_in": "r²SCAN", "starting_structure": "a calculated one from the Alexandria database"}, "ground_state": {"method": "r²SCAN", "program": "dft", "energy_above_hull_meV_per_atom": 122, "magnetic_order": "none"}, "notes_on_the_results": {"notes": ["The conductivity isn't settled, since the fitted force constants give imaginary phonons, among them one of 7i cm⁻¹ at Γ, moving the atoms mostly perpendicular to c, with 39% of its kinetic energy on La, 33% on Sr and 21% on S (15% on S2), which may be the fit's error or a real instability.", "With the imaginary modes simply left out, phono3py gives 1.8 W/(m K) at 600 K, as a mean over directions, with principal values from 0.91 to 2.3. That is by relaxation times and tunnelling, and without four-phonon scattering. It may be far off, and counts as no value. In our test in DFT, five real crystals with modes of up to 110i cm⁻¹ came out at 0.3 to 1.9 times their measured conductivities.", "In its harmonic spectrum, by frozen waves, a mode at Γ or on the zone's boundary is too soft, beside the calculation's noise, to be sure of its frequency or that it's real.", "The remaining notes are on the crystal's structure and ground state.", "At its size, the gap in r²SCAN is typically 20 to 40% too narrow, by our tests, and can be under half the real one."]}, "run_times": {"this_property": ["Drawing of randomly displaced supercells: 1 s on 4 vCPUs (AMD EPYC).", "r²SCAN single point, 68 runs: from 6 s (40 atoms, 2×2×2 k-mesh) to 1.7 min (30 atoms, 16 k-points) on 16 vCPUs, summing to 28 min.", "r²SCAN single point, 18 runs: from 34 s (30 atoms, 12 k-points) to 58 s (50 atoms, 4 k-points) on 4 vCPUs (Intel Xeon), summing to 13 min.", "r²SCAN DFPT permittivity and Born charges with their ground state (10 atoms, 243 k-points, further k-points of its own for the field's response): 20 s on 16 vCPUs (AMD EPYC).", "phono3py, harmonic phonons, after a fit of force constants to given forces (10 atoms, 1,125 q-points): 14 s on 16 vCPUs (AMD EPYC).", "phono3py, phonon Boltzmann transport by relaxation times with three-phonon scattering, after a fit of force constants to given forces (10 atoms, 1,125 q-points): 97 s on 16 vCPUs (AMD EPYC).", "Together these used 8.8 vCPU-hours."]}}